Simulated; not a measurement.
{"formula": "Cr2TeO6", "space_group": "P4_2/mnm", "property": "electric field gradients and quadrupole couplings", "method": {"name": "r²SCAN+U (U = 1 eV on Cr)", "program": "dft", "known_error": "In our tests on 74 crystals, none a known magnet or with a U, 83 quadrupole couplings lay typically 10% from the measured ones, but small ones can be far off, and in four salts with nearly degenerate d orbitals Fe's Mössbauer splittings were mostly 1.6 to 3 times too large."}, "notes": ["The gradients are for atoms at rest. Vzz is the tensor's principal value of largest size. A coupling is the size of eQVzz/h, for the isotope's tabulated quadrupole moment Q (Stone, IAEA, INDC(NDS)-0833, 2021). A site's number counts its element's sites in the structure's order.", "Spin–orbit coupling is left out, which can move the gradients at and beside Te. In our tests it moved some heavy elements' by next to nothing, and Bi's in Bi₂Se₃ by over half.", "The gradients are those of the magnetic state, whose order, uneven filling of the orbitals or slight distortion can give a site a gradient or an asymmetry that the structure's symmetry forbids. Where it makes a site's atoms differ, the largest is given. An NQR line leaves out the hyperfine field of that order, which would split it.", "The remaining notes are on the crystal's structure and ground state.", "In our tests on oxides, the gap in r²SCAN with a U missed measured ones by 0.5 eV on average, and was about as often too wide as too narrow.", "r²SCAN+U can choose the wrong magnetic order, or give one to a crystal that really has none."], "caution": "Some of these results are doubtful; see the notes after them.", "values": {"sites": {"Cr": {"Vzz_1e21_V_per_m2": 0.97, "asymmetry": 0.24, "isotope": "53Cr", "quadrupole_coupling_size_MHz": 3.53, "highest_NQR_line_MHz": 1.78}, "Te": {"Vzz_1e21_V_per_m2": -3.41, "asymmetry": 0.12}, "O1": {"Vzz_1e21_V_per_m2": 11.4, "asymmetry": 0.85, "Vzz_axis": "at right angles to c (towards a neighbouring Te)", "isotope": "17O", "quadrupole_coupling_size_MHz": 7.08, "highest_NQR_line_MHz": 1.92}, "O2": {"Vzz_1e21_V_per_m2": -11.4, "asymmetry": 0.97, "Vzz_axis": "at right angles to c", "isotope": "17O", "quadrupole_coupling_size_MHz": 7.07, "highest_NQR_line_MHz": 1.88}}}, "structure": {"cell": {"a": 4.561, "c": 9.028}, "sites": [["Cr", "4e", 0, 0, 0.335], ["Te", "2a", 0, 0, 0], ["O", "4f", 0.3001, 0.3001, 0], ["O", "8j", 0.3075, 0.3075, 0.3366]], "relaxed_in": "r²SCAN+U (U = 1 eV on Cr)", "starting_structure": "a measured one from the Crystallography Open Database"}, "ground_state": {"method": "r²SCAN+U", "program": "dft", "energy_above_hull_meV_per_atom": 0, "magnetic_order": "antiferromagnetic"}, "notes_on_the_results": {"notes": ["By Löwdin's projections, O1's p orbital along the axis of Vzz holds 1.51 electrons, and the two across it 1.79 each on average; O2's p orbital along the axis of Vzz holds 1.87 electrons, and the two across it 1.60 each on average. These counts move charge from anions to cations, so they compare only between sites with like neighbours, and to about 0.03 electron. They can explain a change of tens of percent in a gradient, but no smaller one.", "Where the asymmetry is near 1, Vzz's sign and axis say little."]}, "run_times": {"this_property": ["r²SCAN+U single point with electric field gradients (18 atoms, 192 k-points, spin-polarised): 37 s on 4 vCPUs (AMD EPYC).", "r²SCAN+U single point (18 atoms, 192 k-points, spin-polarised): 45 s on 4 vCPUs (AMD EPYC).", "Together these used 5.5 vCPU-minutes."]}}